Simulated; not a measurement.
{"property": "capture of carriers at a defect's level", "host": "rhombohedral LaAlO₃", "formula": "LaAlO3", "space_group": "R-3c", "defect": "Mn on a site of Al", "symbol": "Mn_Al", "level": "(0/-1)", "series": ["Capture at the levels of Mn_Al in rhombohedral LaAlO₃", "Capture at the (0/-1) level of Mn_Al in rhombohedral LaAlO₃, alone and with a neighbouring defect", "Capture at the (0/-1) level of defects on a site of Al in rhombohedral LaAlO₃", "Capture at the (0/-1) level of Mn on a cation's site, in several hosts"], "method": "Every value is calculated by DFT, and not measured, in our plane-wave PAW DFT code. Each is under its method's name: the screened hybrid HSE06; DD-r²SCAN, which is r²SCAN with a share of 1/ε∞ = 0.226 of unscreened exact exchange; the middle-range hybrid HISS; or plain r²SCAN, whose gap is too narrow. The cell has 160 sites, on r²SCAN's lattice, with one mean-value k-point and smooth cutoffs centred on 510 eV (HSE06 and HISS) and 540 eV (DD-r²SCAN and r²SCAN). Each charge's start came from a search of many sites, shapes and spins in r²SCAN and HSE06. HSE06 relaxed those starts. To find two states that a downhill path joins, one charge's structure is then given the other charge and relaxed. Each method relaxed both states at those spins, and followed each along the line through the minima, with closed shells kept unpolarised. Lower electronic states were searched for at both minima's structures, and not at the other points. The points take a looser SCF tolerance than the default, which moved a test's energy by under 0.2 meV. Where the carrier leaves its orbital on the defect, the difference of the two curves is extended as a straight line. Levels have Kumagai and Oba's correction (Phys. Rev. B 89, 195205), and count from that method's own band edges. The ions beyond the cell are added, as a second vibration that a point charge displaces, to the relaxation energies, Huang–Rhys factors, light, barriers and cross-sections. Cross-sections follow Alkauskas, Yan and Van de Walle (Phys. Rev. B 90, 075202), on each method's anharmonic curves. All take HSE06's electron–phonon coupling with the bands within 26 meV of the edge, uncorrected for the cell's charge, and a point charge's Sommerfeld factor at HSE06's harmonic mean mass. That analysis is by our own code. There is no spin–orbit coupling, dispersion term, vibrational entropy or narrowing of the gap by vibrations.", "lab_check": {"result": "This kind missed most of the marks that were set before it was compared with measurements. Only its levels passed. The figures are HSE06's, mostly for Si, Ge and GaN, and no gate oxide or silicon nitride was checked.", "levels": "Passed in HSE06 and DD-r²SCAN, and missed in the other two. 55 of 57 were found, and missed by 0.13 eV on average (10% of the gap), and by up to 0.67. DD-r²SCAN's missed by 0.13, HISS's by 0.18 and r²SCAN's by 0.28. Differences within a host missed by 0.14 eV, which is 90% of their mean size, though those over 0.2 eV had the right sign in 93% of pairs. The only three in oxides (Ga₂O₃ and ZnO) were all about 0.4 eV too shallow (34 to 71% of their depth). HSE06's gaps of GaN and AlN are 8% too narrow, and the other hybrids' 5 to 16% too wide. Oxides' gaps may be further off.", "relaxation_energies": "Missed. 20 were too large by 0.17 eV on average (53% of the measured mean), as an offset and not a factor, and the other hybrids' were larger still. In GaN about 0.07 eV of that comes from how the measured ones are defined. Changes within a host were good to 28%, and those over 0.1 eV had the right sign in 96% of pairs. Ten phonon energies were 37% too low, largely as they leave out the ions beyond the cell.", "light": "Missed. All 16 energies were too low, by 0.45 eV on average (17%; DD-r²SCAN's missed by 12% and HISS's by 11%) and by up to 1.3 in ZnO, though changes over 0.2 eV within a host all had the right sign. Ten widths in GaN were within 11% on average, but their order was unreliable.", "cross_sections": "Missed badly. 30 of 44 got a value. The 16 that release under three times their relaxation energy were off by a median factor of 10, and by up to 10⁵. The other 14 were off by a median factor of about 6,000, and by up to 10¹⁰ or more, nearly all too low, as were all 7 at attractive centres.", "barriers": "Missed. The cross-sections' own had a value for only 11, which missed by 0.02 eV on average, or as much as their size. Of the 16 classical barriers on the curves, 8 were under 0.1 eV, and the rest were 0.12 to 2.3 eV. So a high barrier or a small cross-section here doesn't show that the real capture is slow."}, "known_error": "A random sample, of 69 levels of 25 defects, was repeated in HSE06 in a cell about twice as large, at one k-point. In gaps over 2 eV the levels moved by 0.3% of the gap on average, the relaxation energies by 1.5% of their mean and the barriers by 5% of theirs. In narrower gaps those were 1.3%, 7% and 27%, the last mostly in a few cases. Cross-sections typically moved under twofold, but at worst by over 10⁵ (in Ge). By the later, fuller set of those repeats, about one in nine distances between the minima, and one in seven Huang–Rhys factors, moved by 10% or more. Searching 26 crossings in all coordinates changed their barriers by about 20% of their mean, and lowered 5 by over 0.1 eV. In a small cell, VASP's HSE06 repeated 172 sums of the two relaxation energies to 0.3% of their mean in the wider gaps, and to 0.5% in the narrower. In one more it ended in another electronic state, and was 55% higher. A barrier that rests on an extended curve is rough. Searching 47 defects again, with three times the random moves, found a state that was over 0.1 eV lower at 5 of their 154 stable charges (3%), all in oxides.", "definitions": "Q is the mass-weighted distance along the straight line from the higher charge's minimum (x = 0) to the lower's (x = 1). A charge's relaxation energy is its energy at the other's structure above its own minimum. Its phonon energy is from the cell's curvature along Q about that minimum, and its Huang–Rhys factor counts the phonons in its relaxation. A barrier on the curves is the least classical energy at which the two states meet, with the carrier at its band's edge. Tunnelling or a crossing off the line can make a real activation energy far lower, and a repulsive centre's field adds to it. Marcus's is (released − λ)²/4λ, for the mean relaxation energy λ, where the two are within twofold. A capture is inverted if it releases more than the final charge's relaxation energy. Light's energies are vertical ones, between the level and that band's edge. They're given where they lie in the gap and both charges keep the carrier on the defect, and don't show that it glows. A width is at half height, for a Gaussian. It takes one vibration along the line for all those in the cell, and so is narrower than they would give wherever soft and stiff ones both take part. A cross-section is for direct capture by many phonons alone, into one final structure, and is the coefficient over √(3kT/m), with the density-of-states mass. It leaves out capture through excited or hydrogen-like states, other vibrations, Auger capture and light, so a real one can be far larger. The carrier is taken to be in its band, though many oxides trap holes by themselves. A host's atom between the sites, with an empty site beside it, has sometimes just swung aside by about 1 Å, with its bonds whole. A small v is a vacancy.", "band_gap_eV": {"HSE06": 5.47, "DD-r²SCAN": 6.24, "HISS": 6.16, "r²SCAN": 4.39}, "level_above_valence_band_eV": {"HSE06": 3.53, "DD-r²SCAN": 3.89, "HISS": 3.94, "r²SCAN": 3.12}, "distance_between_the_minima_u½Å": {"HSE06": 3.12, "DD-r²SCAN": 2.56, "HISS": 2.81, "r²SCAN": 2.75}, "longest_move_of_an_atom_Å": {"HSE06": 0.17, "DD-r²SCAN": 0.16, "HISS": 0.17, "r²SCAN": 0.16}, "part_of_each_relaxation_energy_from_ions_beyond_the_cell_eV": 0.33, "states": [{"charge": 0, "net_spin_μB": 4, "structure_in_HSE06": "One Mn lies on a 6-fold site of Al, with 6 O at 1.92 to 2.06 Å.", "relaxation_energy_eV": {"HSE06": 1.41, "DD-r²SCAN": 1.45, "HISS": 1.53, "r²SCAN": 1.26}, "phonon_energy_meV": {"HSE06": 32, "DD-r²SCAN": 39, "HISS": 37, "r²SCAN": 34}, "Huang_Rhys_factor": {"HSE06": 38.0, "DD-r²SCAN": 33.0, "HISS": 37.0, "r²SCAN": 32.0}}, {"charge": -1, "net_spin_μB": 5, "structure_in_HSE06": "One Mn lies on a 6-fold site of Al, with 6 O at 2.06 Å.", "relaxation_energy_eV": {"HSE06": 1.5, "DD-r²SCAN": 1.55, "HISS": 1.63, "r²SCAN": 1.26}, "phonon_energy_meV": {"HSE06": 31, "DD-r²SCAN": 39, "HISS": 36, "r²SCAN": 33}, "Huang_Rhys_factor": {"HSE06": 42.0, "DD-r²SCAN": 36.0, "HISS": 40.0, "r²SCAN": 32.0}}], "electron_capture": {"reaction": "Mn_Al(0) + e⁻ → Mn_Al(-1)", "centre": "neutral", "energy_released_eV": {"HSE06": 1.93, "DD-r²SCAN": 2.36, "HISS": 2.22, "r²SCAN": 1.27}, "barrier_rests_on_an_extended_curve_in": "HSE06", "barrier_on_the_curves_eV": {"HSE06": 0.03, "HISS": 0.05, "r²SCAN": 0.0}, "Marcus's_barrier_eV": {"HSE06": 0.04, "DD-r²SCAN": 0.12, "HISS": 0.07, "r²SCAN": 0.0}, "emitted_light_eV": {"HSE06": 0.43, "DD-r²SCAN": 0.81, "HISS": 0.6}, "absorbed_light_that_frees_the_carrier_eV": {"HSE06": 3.34, "DD-r²SCAN": 3.8, "HISS": 3.76, "r²SCAN": 2.53}, "doubts_on_the_cross_section": "The coupling is that of one of several orbitals of nearly the same energy, so the carrier's own may differ. With the coupling at Mn_Al(0) instead, HSE06 gives 6.6e-18 cm².", "direct_multiphonon_cross_section_at_300_K_cm²": {"HSE06": 1.9e-16, "DD-r²SCAN": 2e-17, "HISS": 8.3e-17, "r²SCAN": 4e-16}, "its_range_among_the_hybrids_in_decades": 1.0, "in_HSE06": {"coupling_eV_per_u½Å": 0.0055, "coupling_taken_at": "Mn_Al(-1)", "Sommerfeld_factor_at_300_K": 1.0, "coefficient_at_300_K_cm³_per_s": 3e-09, "cross_section_cm²": {"150 K": 2.2e-16, "450 K": 1.8e-16}, "its_activation_energy_near_300_K_eV": 0.0}}, "hole_capture": {"reaction": "Mn_Al(-1) + h⁺ → Mn_Al(0)", "centre": "attractive", "energy_released_eV": {"HSE06": 3.53, "DD-r²SCAN": 3.89, "HISS": 3.94, "r²SCAN": 3.12}, "barrier_rests_on_an_extended_curve_in": "HSE06, DD-r²SCAN, HISS and r²SCAN", "Marcus's_barrier_eV": {"HSE06": 0.74, "DD-r²SCAN": 0.95, "HISS": 0.88, "r²SCAN": 0.69}, "emitted_light_eV": {"HSE06": 2.12, "DD-r²SCAN": 2.44, "HISS": 2.4, "r²SCAN": 1.86}, "its_width_at_0_K_eV": {"HSE06": 0.53, "DD-r²SCAN": 0.58, "HISS": 0.58, "r²SCAN": 0.52}, "absorbed_light_that_frees_the_carrier_eV": {"HSE06": 5.04, "DD-r²SCAN": 5.44, "HISS": 5.56, "r²SCAN": 4.38}, "doubts_on_the_cross_section": "An attractive centre often captures much faster through its hydrogen-like states.", "direct_multiphonon_cross_section_at_300_K_cm²": {"HSE06": "under 1e-24", "DD-r²SCAN": "under 1e-24", "HISS": "under 1e-24", "r²SCAN": 2.6e-23}, "in_HSE06": {"coupling_eV_per_u½Å": 0.0024, "coupling_taken_at": "Mn_Al(0)", "Sommerfeld_factor_at_300_K": 7.6}}, "agreement_between_methods": {"the_level_lies": {"in the gap's upper half": "HSE06, DD-r²SCAN, HISS and r²SCAN"}, "the_lower_barrier_on_the_curves_is": {"the electron's": "HSE06, DD-r²SCAN, HISS and r²SCAN"}, "the_electron's_capture_is": {"inverted": "HSE06, DD-r²SCAN, HISS and r²SCAN"}, "the_hole's_capture_is": {"inverted": "HSE06, DD-r²SCAN, HISS and r²SCAN"}, "range_of_λ_among_the_hybrids_as_percent_of_its_mean": 8}, "atoms_in_HSE06": {"orbital_that_takes_the_carrier": "By Löwdin's projections at x = 0.5 and one k-point, which can make like atoms differ, it has 61% on Mn1 (mostly d), 8% on O1 (mostly p), 8% on O2 (mostly p), 8% on O3 (mostly p) and 8% on O4 (mostly p), and 1% on the half of the atoms that is furthest from the defect.", "bonds_and_near_distances_that_change_most_Å_from_0_to_-1": ["O2–Mn1 1.919 → 2.059", "O1–Mn1 1.919 → 2.059", "O3–Mn1 1.924 → 2.060", "O4–Mn1 1.924 → 2.060", "O7–La2 2.653 → 2.770", "La1–O8 2.653 → 2.770"], "columns": "atom | place at x = 0, in Å from the defect's middle | move to x = 1, in Å | moments at x = 0 and 1, in μB | Bader charges likewise", "nearest_atoms": ["Mn1 | 0.00 0.00 0.00 | 0.00 0.00 0.00 | 3.53 4.35 | 1.86 1.50", "O1 | 0.20 1.52 1.16 | 0.07 0.16 0.01 | 0.04 0.07 | -1.46 -1.52", "O2 | -0.20 -1.52 -1.16 | -0.07 -0.16 -0.01 | 0.04 0.07 | -1.46 -1.52", "O3 | 1.49 0.63 -1.04 | 0.10 -0.03 -0.13 | 0.04 0.07 | -1.46 -1.52", "O4 | -1.49 -0.63 1.04 | -0.10 0.03 0.13 | 0.04 0.07 | -1.46 -1.52", "O5 | -1.30 1.08 -1.17 | 0.00 -0.01 -0.01 | 0.09 0.07 | -1.51 -1.52", "O6 | 1.30 -1.08 1.17 | 0.00 0.01 0.01 | 0.09 0.07 | -1.51 -1.52", "La1 | 2.71 -1.56 -1.07 | -0.02 0.01 -0.01 | 0.01 0.01 | 2.19 2.19", "La2 | -2.71 1.56 1.07 | 0.02 0.00 0.01 | 0.01 0.01 | 2.19 2.19", "O7 | -2.85 0.02 3.23 | -0.07 -0.05 0.11 | 0.00 0.00 | -1.60 -1.59", "O8 | 2.85 -0.02 -3.23 | 0.07 0.05 -0.11 | 0.00 0.00 | -1.60 -1.59"]}, "curves_in_HSE06": {"columns": "x | Q in u½Å | the cell's energy in eV above its own minimum, of Mn_Al(0) | of Mn_Al(-1). Brackets mark a point that the curve leaves out, as one charge's electrons are changing their state there or before it, and a dash one that wasn't obtained.", "points": ["-1.39 | -4.35 | 2.619 | –", "-1.04 | -3.26 | 1.415 | –", "-0.70 | -2.18 | 0.613 | –", "-0.35 | -1.09 | 0.149 | (2.133)", "0.00 | 0.00 | 0.000 | 1.174", "0.25 | 0.78 | 0.072 | 0.656", "0.50 | 1.56 | 0.283 | 0.290", "0.75 | 2.34 | 0.626 | 0.072", "1.00 | 3.12 | 1.087 | 0.000", "1.35 | 4.21 | (1.728) | 0.139", "1.72 | 5.39 | – | 0.599", "2.11 | 6.58 | – | 1.401", "2.51 | 7.84 | – | 2.603"]}, "host_crystal": {"primitive_cell_Å": ["-2.6844 1.5498 4.3704", "-2.6844 -1.5498 -4.3704", "0.0000 -3.0997 4.3704"], "supercell_matrix": [[-1, 1, -1], [-1, 1, 3], [3, 1, -1]], "nearest_image_Å": 13.1, "means_over_directions_in_r²SCAN": {"optical_permittivity": 4.42, "static_permittivity": 27.1, "mean_longitudinal_optical_phonon_meV": 78}, "masses_of_one_band_and_valley_in_HSE06": {"electron": {"density_of_states": 0.57, "harmonic_mean": 0.56}, "hole": {"density_of_states": 2.6, "harmonic_mean": 1.6}}}, "run_times": ["HSE06 relaxation and search for lower electronic states in our DFT code, 3 runs (160 atoms): 34 to 57 s each on one H100.", "HSE06 in our DFT code: both charges' relaxations, the points of both curves, and the searches for lower electronic states (160 atoms): 267 s on one H100.", "HSE06 relaxation of the perfect supercell, and band edges in the primitive cell, in our DFT code (160 atoms): 13 s on one H100.", "HSE06 electron–phonon couplings with the band edges in our DFT code (160 atoms): 202 s on one H100.", "DD-r²SCAN in our DFT code: both charges' relaxations, the points of both curves, and the searches for lower electronic states (160 atoms): 307 s on one H100.", "DD-r²SCAN relaxation of the perfect supercell, and band edges in the primitive cell, in our DFT code (160 atoms): 14 s on one H100.", "HISS in our DFT code: both charges' relaxations, the points of both curves, and the searches for lower electronic states (160 atoms): 329 s on one H100.", "HISS relaxation of the perfect supercell, and band edges in the primitive cell, in our DFT code (160 atoms): 25 s on one H100.", "r²SCAN in our DFT code: both charges' relaxations, the points of both curves, and the searches for lower electronic states (160 atoms): 1,471 s on 32 vCPUs (AMD EPYC 9755).", "r²SCAN relaxation of the perfect supercell, and band edges in the primitive cell, in our DFT code (160 atoms): 40 s on 32 vCPUs (Intel Xeon)."]}